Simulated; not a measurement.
{"material": "In₀.₂₅Ga₀.₇₅N/GaN on ZnO(0001)", "family": "junctions of wurtzite nitrides and oxides", "design": {"substrate": "ZnO", "face": "0001", "first": "In0.25Ga0.75N", "second": "GaN"}, "junction": "In₀.₂₅Ga₀.₇₅N/GaN on ZnO(0001)", "substrate": "ZnO", "face": "0001", "method": "VASP. Each layer is strained to the substrate's lattice and relaxed in r²SCAN+rVV10. Its band edges are HSE06's, plus the shift that spin–orbit coupling gives the valence edge in r²SCAN. A superlattice of the two, relaxed in r²SCAN, lines them up. An alloy's conduction edge is the centre of its lowest unfolded valley.", "check_against_measurements": {"summary": "Against ten measured wurtzite junctions, all with GaN or ZnO as one side, changes in the barrier for holes were worse than predicting none. That comes from ScAlN on GaN, which missed a second-hand value (Jin et al., 2020, as quoted by Lonergan et al., 2026) by 0.79 eV. Our DFT code gives the same barrier within 0.01, and the cause is unchecked. Scandium was left out of these rules after that was seen. The other nine missed by 0.07 on average, where their measured barriers average only 0.11 and none is over 0.25, so they miss the bar too. Of four barriers for electrons, two came out at about half the measured value, and one at over twice it. Larger barriers are unchecked, and the gaps weren't scored.", "properties": {"barrier for electrons": {"bar": "missed, with only four measured junctions against the six needed, which were 0.18 eV off on barriers that average 0.33", "least_change_taken_as_resolved": "0.35 eV"}, "barrier for holes": {"bar": "missed, with an error in a change of 0.25 eV, or 0.09 without one junction with scandium, where predicting no change has 0.17 and the bar is half of that", "least_change_taken_as_resolved": "0.35 eV"}}, "failed": {"barrier for holes, counting one junction with scandium, which was then left out of the family": "an error in a change of 0.25 eV, against a bar of 0.09 and 0.17 for predicting no change"}}, "limits": "The atoms are at rest and the interfaces abrupt. Each layer is taken as coherent and uniform, whether or not it could be grown so. This method's gaps are mostly too small, by up to about 0.3 eV in cubic III–V compounds, 0.5 in cubic II–VI ones and 0.9 in ZnO, so it can close a narrow gap that is really open. On this polar face the layers' polarisation gives them fields. The barriers are the steps at the interfaces, without those. An alloy's small cell can split its top valence bands without any strain, which lifts its valence edge. The small cell also mixes the valleys, so the conduction edge can lie 0.3 eV above the cell's lowest level, and is then uncertain by about 0.1. The line-up is the mean over two cuts of the alloy's cell, of which the first is shown.", "definition": "A barrier is the step in energy that a carrier meets in passing from the first layer into the second, as the mean of the superlattice's two interfaces. For electrons it is the second layer's conduction edge less the first's, and for holes the first layer's valence edge less the second's.", "barriers_eV": {"HSE06": {"electrons": 0.573, "holes": 0.173}, "HSE06 with spin–orbit coupling": {"electrons": 0.573, "holes": 0.172}}, "alignment_as_calculated": "of type I, with both carriers in the first layer, though its smaller barrier is near enough to zero for the method's error to change the type", "fields_along_0001_in_the_superlattices_layers_MV_per_cm": [-2.0, 2.3], "first_layer": {"material": "In0.25Ga0.75N", "cell": "one special quasirandom structure of 32 atoms", "unstrained_a_by_Vegards_law_A": 3.272, "mean_strain_in_plane_percent": -1.34, "strain_along_growth_axis_percent": 0.93, "mean_tensile_stress_in_plane_GPa": -5.3, "mean_bond_lengths_A": {"Ga–N": 1.954, "In–N": 2.102}, "band_gap_eV": {"HSE06": 2.289, "HSE06 with spin–orbit coupling": 2.291}, "HSE06_valleys_above_conduction_edge_eV": {"Γ": [0.0], "U": [2.54, 2.55, 2.57], "K": [3.54], "M": [3.72, 3.73, 3.72]}, "r2SCAN_splitting_of_top_two_valence_bands_by_strain_and_the_cells_low_symmetry_eV": 0.055, "structure_before_relaxing": {"cell_A": [[6.456, 0.0, 0.0], [-3.228, 5.591, 0.0], [0.0, 0.0, 10.715]], "symbols": ["In", "N", "Ga", "N", "Ga", "N", "Ga", "N", "Ga", "N", "In", "N", "Ga", "N", "Ga", "N", "Ga", "N", "Ga", "N", "In", "N", "Ga", "N", "Ga", "N", "Ga", "N", "In", "N", "Ga", "N"], "positions_A": [[0.0, 1.864, 1.339], [0.0, 1.864, 3.348], [1.614, 0.932, 4.018], [1.614, 0.932, 0.67], [0.0, 1.864, 6.697], [0.0, 1.864, 8.706], [1.614, 0.932, 9.375], [1.614, 0.932, 6.027], [-1.614, 4.659, 1.339], [-1.614, 4.659, 3.348], [0.0, 3.727, 4.018], [0.0, 3.727, 0.67], [-1.614, 4.659, 6.697], [-1.614, 4.659, 8.706], [0.0, 3.727, 9.375], [0.0, 3.727, 6.027], [3.228, 1.864, 1.339], [3.228, 1.864, 3.348], [4.842, 0.932, 4.018], [4.842, 0.932, 0.67], [3.228, 1.864, 6.697], [3.228, 1.864, 8.706], [4.842, 0.932, 9.375], [4.842, 0.932, 6.027], [1.614, 4.659, 1.339], [1.614, 4.659, 3.348], [3.228, 3.727, 4.018], [3.228, 3.727, 0.67], [1.614, 4.659, 6.697], [1.614, 4.659, 8.706], [3.228, 3.727, 9.375], [3.228, 3.727, 6.027]]}, "structure_after_relaxing": {"cell_A": [[6.456, 0.0, 0.0], [-3.228, 5.591, 0.0], [0.0, 0.0, 10.727]], "symbols": ["In", "N", "Ga", "N", "Ga", "N", "Ga", "N", "Ga", "N", "In", "N", "Ga", "N", "Ga", "N", "Ga", "N", "Ga", "N", "In", "N", "Ga", "N", "Ga", "N", "Ga", "N", "In", "N", "Ga", "N"], "positions_A": [[0.011, 1.86, 1.331], [0.015, 1.773, 3.425], [1.604, 0.91, 4.026], [1.711, 0.877, 0.597], [-0.006, 1.833, 6.731], [-0.011, 1.845, 8.74], [1.616, 0.915, 9.39], [1.528, 0.867, 6.001], [-1.615, 4.677, 1.304], [-1.691, 4.727, 3.244], [-0.013, 3.756, 4.071], [-0.013, 3.836, 0.612], [-1.64, 4.659, 6.734], [-1.645, 4.652, 8.718], [-0.024, 3.731, 9.385], [-0.086, 3.675, 6.19], [3.218, 1.846, 1.34], [3.219, 1.854, 3.337], [4.854, 0.927, 3.983], [4.743, 0.89, 0.644], [3.236, 1.879, 6.708], [3.227, 1.875, 8.842], [4.827, 0.931, 9.445], [4.94, 0.978, 5.918], [1.606, 4.67, 1.299], [1.692, 4.713, 3.26], [3.242, 3.75, 3.921], [3.231, 3.718, 0.706], [1.665, 4.666, 6.771], [1.626, 4.653, 8.891], [3.237, 3.723, 9.48], [3.34, 3.791, 5.864]]}}, "second_layer": {"material": "GaN", "cell": "four atoms", "unstrained_a_by_Vegards_law_A": 3.182, "mean_strain_in_plane_percent": 1.45, "strain_along_growth_axis_percent": -0.68, "mean_tensile_stress_in_plane_GPa": 6.2, "mean_bond_lengths_A": {"Ga–N": 1.961}, "band_gap_eV": {"HSE06": 3.035, "HSE06 with spin–orbit coupling": 3.036}, "HSE06_valleys_above_conduction_edge_eV": {"Γ": [0.0], "U": [2.31, 2.31, 2.31], "M": [3.06, 3.06, 3.06], "K": [3.4]}, "r2SCAN_splitting_of_top_two_valence_bands_eV": 0.08, "structure_before_relaxing": {"cell_A": [[3.228, 0.0, 0.0], [-1.614, 2.796, 0.0], [0.0, 0.0, 5.137]], "symbols": ["Ga", "N", "Ga", "N"], "positions_A": [[0.0, 1.864, 1.284], [0.0, 1.864, 3.21], [1.614, 0.932, 3.852], [1.614, 0.932, 0.642]]}, "structure_after_relaxing": {"cell_A": [[3.228, 0.0, 0.0], [-1.614, 2.796, 0.0], [0.0, 0.0, 5.146]], "symbols": ["Ga", "N", "Ga", "N"], "positions_A": [[0.0, 1.864, 1.273], [0.0, 1.864, 3.229], [1.614, 0.932, 3.846], [1.614, 0.932, 0.657]]}}, "superlattice_before_relaxing": {"cell_A": [[6.456, 0.0, 0.0], [-3.228, 5.591, 0.0], [0.0, 0.0, 31.528]], "symbols": ["In", "N", "Ga", "N", "Ga", "N", "Ga", "N", "Ga", "N", "In", "N", "Ga", "N", "Ga", "N", "Ga", "N", "Ga", "N", "In", "N", "Ga", "N", "Ga", "N", "Ga", "N", "In", "N", "Ga", "N", "In", "N", "Ga", "N", "Ga", "N", "In", "N", "Ga", "N", "Ga", "N", "Ga", "N", "Ga", "N", "Ga", "N", "Ga", "N", "Ga", "N", "Ga", "N", "Ga", "N", "Ga", "N", "Ga", "N", "Ga", "N", "Ga", "N", "Ga", "N", "Ga", "N", "Ga", "N", "Ga", "N", "Ga", "N", "Ga", "N", "Ga", "N", "Ga", "N", "Ga", "N", "Ga", "N", "Ga", "N", "Ga", "N", "Ga", "N", "Ga", "N", "Ga", "N"], "positions_A": [[0.011, 1.86, 1.331], [0.015, 1.773, 3.425], [1.604, 0.91, 4.026], [1.711, 0.877, 0.597], [-0.006, 1.833, 6.731], [-0.011, 1.845, 8.74], [1.616, 0.915, 9.39], [1.528, 0.867, 6.001], [-1.615, 4.677, 1.304], [-1.691, 4.727, 3.244], [-0.013, 3.756, 4.071], [-0.013, 3.836, 0.612], [-1.64, 4.659, 6.734], [-1.645, 4.652, 8.718], [-0.024, 3.731, 9.385], [-0.086, 3.675, 6.19], [3.218, 1.846, 1.34], [3.219, 1.854, 3.337], [4.854, 0.927, 3.983], [4.743, 0.89, 0.644], [3.236, 1.879, 6.708], [3.227, 1.875, 8.842], [4.827, 0.931, 9.445], [4.94, 0.978, 5.918], [1.606, 4.67, 1.299], [1.692, 4.713, 3.26], [3.242, 3.75, 3.921], [3.231, 3.718, 0.706], [1.665, 4.666, 6.771], [1.626, 4.653, 8.891], [3.237, 3.723, 9.48], [3.34, 3.791, 5.864], [0.011, 1.86, 12.058], [0.015, 1.773, 14.153], [1.604, 0.91, 14.753], [1.711, 0.877, 11.325], [-1.615, 4.677, 12.031], [-1.691, 4.727, 13.971], [-0.013, 3.756, 14.799], [-0.013, 3.836, 11.34], [3.218, 1.846, 12.067], [3.219, 1.854, 14.064], [4.854, 0.927, 14.71], [4.743, 0.89, 11.372], [1.606, 4.67, 12.027], [1.692, 4.713, 13.987], [3.242, 3.75, 14.649], [3.231, 3.718, 11.433], [-0.0, 1.864, 17.364], [0.0, 1.864, 19.32], [1.614, 0.932, 19.937], [1.614, 0.932, 16.748], [-0.0, 1.864, 22.51], [0.0, 1.864, 24.466], [1.614, 0.932, 25.083], [1.614, 0.932, 21.893], [-0.0, 1.864, 27.655], [0.0, 1.864, 29.612], [1.614, 0.932, 30.228], [1.614, 0.932, 27.039], [-1.614, 4.659, 17.364], [-1.614, 4.659, 19.32], [-0.0, 3.727, 19.937], [-0.0, 3.727, 16.748], [-1.614, 4.659, 22.51], [-1.614, 4.659, 24.466], [-0.0, 3.727, 25.083], [-0.0, 3.727, 21.893], [-1.614, 4.659, 27.655], [-1.614, 4.659, 29.612], [-0.0, 3.727, 30.228], [-0.0, 3.727, 27.039], [3.228, 1.864, 17.364], [3.228, 1.864, 19.32], [4.842, 0.932, 19.937], [4.842, 0.932, 16.748], [3.228, 1.864, 22.51], [3.228, 1.864, 24.466], [4.842, 0.932, 25.083], [4.842, 0.932, 21.893], [3.228, 1.864, 27.655], [3.228, 1.864, 29.612], [4.842, 0.932, 30.228], [4.842, 0.932, 27.039], [1.614, 4.659, 17.364], [1.614, 4.659, 19.32], [3.228, 3.727, 19.937], [3.228, 3.727, 16.748], [1.614, 4.659, 22.51], [1.614, 4.659, 24.466], [3.228, 3.727, 25.083], [3.228, 3.727, 21.893], [1.614, 4.659, 27.655], [1.614, 4.659, 29.612], [3.228, 3.727, 30.228], [3.228, 3.727, 27.039]]}, "superlattice_after_relaxing": {"cell_A": [[6.456, 0.0, 0.0], [-3.228, 5.591, 0.0], [0.0, 0.0, 31.528]], "symbols": ["In", "N", "Ga", "N", "Ga", "N", "Ga", "N", "Ga", "N", "In", "N", "Ga", "N", "Ga", "N", "Ga", "N", "Ga", "N", "In", "N", "Ga", "N", "Ga", "N", "Ga", "N", "In", "N", "Ga", "N", "In", "N", "Ga", "N", "Ga", "N", "In", "N", "Ga", "N", "Ga", "N", "Ga", "N", "Ga", "N", "Ga", "N", "Ga", "N", "Ga", "N", "Ga", "N", "Ga", "N", "Ga", "N", "Ga", "N", "Ga", "N", "Ga", "N", "Ga", "N", "Ga", "N", "Ga", "N", "Ga", "N", "Ga", "N", "Ga", "N", "Ga", "N", "Ga", "N", "Ga", "N", "Ga", "N", "Ga", "N", "Ga", "N", "Ga", "N", "Ga", "N", "Ga", "N"], "positions_A": [[0.014, 1.862, 1.322], [0.02, 1.778, 3.425], [1.609, 0.916, 4.024], [1.73, 0.891, 0.62], [-0.003, 1.837, 6.732], [-0.013, 1.844, 8.748], [1.611, 0.912, 9.397], [1.529, 0.869, 6.006], [-1.606, 4.685, 1.302], [-1.687, 4.732, 3.248], [-0.006, 3.761, 4.064], [0.011, 3.85, 0.649], [-1.637, 4.661, 6.735], [-1.646, 4.651, 8.725], [-0.028, 3.728, 9.394], [-0.086, 3.677, 6.189], [3.234, 1.857, 1.346], [3.229, 1.862, 3.348], [4.863, 0.935, 3.992], [4.747, 0.889, 0.634], [3.235, 1.879, 6.709], [3.221, 1.871, 8.848], [4.824, 0.929, 9.441], [4.942, 0.98, 5.929], [1.628, 4.68, 1.316], [1.705, 4.722, 3.276], [3.251, 3.756, 3.933], [3.237, 3.725, 0.692], [1.662, 4.666, 6.773], [1.62, 4.65, 8.897], [3.234, 3.721, 9.474], [3.341, 3.793, 5.878], [-0.002, 1.85, 12.07], [-0.008, 1.755, 14.177], [1.613, 0.916, 14.74], [1.701, 0.872, 11.338], [-1.63, 4.67, 12.041], [-1.717, 4.719, 13.992], [-0.008, 3.759, 14.755], [-0.023, 3.83, 11.358], [3.215, 1.846, 12.059], [3.216, 1.856, 14.055], [4.823, 0.913, 14.729], [4.736, 0.886, 11.37], [1.605, 4.667, 12.019], [1.698, 4.715, 13.979], [3.217, 3.735, 14.679], [3.225, 3.715, 11.429], [-0.006, 1.835, 17.355], [-0.004, 1.847, 19.31], [1.612, 0.93, 19.935], [1.617, 0.916, 16.706], [-0.001, 1.864, 22.504], [0.002, 1.865, 24.458], [1.613, 0.933, 25.084], [1.615, 0.931, 21.887], [0.004, 1.868, 27.672], [0.006, 1.871, 29.638], [1.643, 0.93, 30.216], [1.615, 0.936, 27.038], [-1.639, 4.658, 17.374], [-1.63, 4.658, 19.322], [-0.004, 3.72, 19.914], [-0.006, 3.726, 16.872], [-1.612, 4.657, 22.504], [-1.611, 4.66, 24.458], [0.002, 3.727, 25.083], [-0.001, 3.725, 21.874], [-1.613, 4.66, 27.653], [-1.615, 4.659, 29.603], [0.008, 3.755, 30.233], [0.005, 3.729, 27.038], [3.223, 1.862, 17.331], [3.225, 1.862, 19.294], [4.837, 0.93, 19.936], [4.827, 0.916, 16.7], [3.227, 1.86, 22.514], [3.229, 1.863, 24.465], [4.846, 0.933, 25.083], [4.839, 0.931, 21.887], [3.234, 1.872, 27.646], [3.236, 1.879, 29.591], [4.827, 0.93, 30.225], [4.85, 0.936, 27.037], [1.627, 4.659, 17.373], [1.622, 4.659, 19.321], [3.224, 3.72, 19.945], [3.222, 3.724, 16.67], [1.61, 4.657, 22.504], [1.613, 4.66, 24.458], [3.23, 3.73, 25.075], [3.227, 3.722, 21.894], [1.622, 4.661, 27.654], [1.628, 4.661, 29.604], [3.234, 3.728, 30.249], [3.232, 3.733, 27.024]]}, "run_times": ["r²SCAN+rVV10 relaxation of a strained layer in VASP, 2 runs (4 to 32 atoms): 114 to 1,764 s each on 16 vCPUs (AMD EPYC).", "r²SCAN and HSE06 levels of a strained layer in VASP, 2 runs (4 to 32 atoms): 253 to 6,073 s each on 16 vCPUs (AMD EPYC).", "r²SCAN levels of a strained layer, without and with spin–orbit coupling, in VASP, 2 runs (4 to 32 atoms): 70 to 1,017 s each on 16 vCPUs (AMD EPYC).", "r²SCAN relaxation of the superlattice in VASP, 4 runs (96 atoms): 1,111 to 5,227 s each on 60 vCPUs (AMD EPYC, Intel Xeon)."]}